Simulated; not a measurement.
{"fragment": "SiCl3OC(CH3)(CHC(CH3)(O))", "formula": "SiC5H7O2Cl3", "face": "PtSi(011)", "about": "Part of a network of reactions for the thermal atomic layer deposition of PtSi on itself. The slab was cut from the crystal at rev-vdW-DF2's lattice (a = 5.657, b = 3.626, c = 5.967 Å), and is 8.2 Å thick, with its lowest 50% of atoms held and Si outermost. In rev-vdW-DF2 it had the lowest surface energy of 37 endings of 9 low-index faces that aren't polar, each in its smallest cell, at chemical potentials midway between those of the film's equilibria with its two neighbouring solids. In rev-vdW-DF2's tests of this slab with Cl, CO and an adatom, a finer k-mesh than the energies' moved an energy of adsorption by up to 0.02 eV (1.4%), and more held layers by 0.11 eV (9.7%), where the percentages are of those energies' mean size.", "method": "Plane-wave PAW DFT. rev-vdW-DF2 made the structures and vibrations, from starts that learned potentials proposed, and r²SCAN+rVV10, optB88-vdW and RPBE are single points on those structures. optB88-vdW is close kin to rev-vdW-DF2, so their agreement shows little, and RPBE has no dispersion, so it binds large fragments too weakly. A star marks what is adsorbed. Each fragment is alone in its cell on a clean face, where a film that grows is crowded and rough. Energies are electronic, with no zero-point energy unless they say so. The slab is Pt48Si48, with its lowest 48 atoms held, in a cell of 1.58 nm² by 27.5 Å, with a dipole correction. Its k-mesh is 2×2 shifted for structures and 2×2 shifted for energies, which are extrapolated from a Gaussian smearing of 0.2 eV. Each energy had a search for lower electronic states. rev-vdW-DF2's also tested for a magnet, and the other methods have spin only where it found one. Free molecules and solids were relaxed in rev-vdW-DF2 too, in cells and meshes of their own, and each method has one cutoff for them and the slab. Atoms count as bonded within 1.22 times the sum of their covalent radii plus 0.1 Å, and hollows of different stacking aren't told apart. Wavenumbers are with the slab held still, so by the reduced mass the stretch of a bond to one of its atoms is too low, by up to about half where that atom is much the lighter.", "search": "The learned potential PET-MAD relaxed 112 starts, which were made by bringing the free molecule down onto the face, so a form that lies behind a barrier isn't among them. It then tried 96 changes to the lowest. Another learned potential relaxed 144 more starts. DFT relaxed 4 of the proposed structures.", "known_errors": ["Against 9 binding energies of H, O and small molecules on Ru, Rh and Ir, derived from measurements, the mean absolute error was 0.33 eV (29% of the mean size) in rev-vdW-DF2, 0.49 (43%) in r²SCAN+rVV10, 0.33 (29%) in optB88-vdW and 0.29 (25%) in RPBE. In rev-vdW-DF2, all of them were too strong. RPBE's error is mostly that of NH₃ and two alkanes, which it binds too weakly or not at all. In rev-vdW-DF2, 7 differences between them of over 0.2 eV (0.61 on average) were 25% off, and 100% had the right sign. So rev-vdW-DF2 missed our pass mark (0.2 eV and 25%, with differences under 50% off and 85% right in sign). Trends between faces are barely tested. No measured case had a halogen, a precursor or a large ligand, or was on Mo or a compound.", "A random 75 early fragments were searched again, about three times as hard and from another seed. In rev-vdW-DF2 that found a state over 0.1 eV lower (3% of a mean formation energy) in 6 of them, by at most 0.8 eV. The larger ones among them had had about 50 to 65 starts on PET-MAD, where later ones have 112."], "adsorption_energy_eV": {"reaction": "SiCl3OC(CH3)(CHC(CH3)(O))(g) → SiCl3OC(CH3)(CHC(CH3)(O))*", "rev-vdW-DF2": -2.53, "r²SCAN+rVV10": -2.96, "optB88-vdW": -2.7, "RPBE": -1.11, "range": "1.85 eV, 80% of their mean size (0.43 eV without RPBE)", "signs": "agree"}, "formation_energy_eV": {"reaction": "5 CH4(g) + 2 H2O(g) + SiH4(g) + 3 HCl(g) → SiCl3OC(CH3)(CHC(CH3)(O))* + 12 H2(g)", "rev-vdW-DF2": -0.02, "r²SCAN+rVV10": 0.07, "optB88-vdW": -0.42, "RPBE": 2.94, "range": "3.36 eV, 390% of their mean size (0.49 eV without RPBE)", "signs": "differ"}, "desorption": {"about": "Whole, by detailed balance with an ideal gas, assuming that every collision sticks with no barrier, on 15 sites a nm². It may react sooner. The adsorbate's atoms vibrate harmonically on a rigid slab, with imaginary modes and those under 50 cm⁻¹ raised to that, which understates the entropy of what is loosely bound.", "°C": [200, 300, 400], "rev-vdW-DF2_zero_point_change_on_adsorbing_eV": 0.01, "free_energy_of_adsorption_at_10_Pa_eV": {"rev-vdW-DF2": [-1.02, -0.71, -0.41], "r²SCAN+rVV10": [-1.45, -1.15, -0.84], "optB88-vdW": [-1.19, -0.88, -0.58], "RPBE": [0.4, 0.71, 1.01]}, "log10_rate_constant_per_s": {"rev-vdW-DF2": [-7.1, -2.6, 0.6], "r²SCAN+rVV10": [-11.8, -6.4, -2.7], "optB88-vdW": [-9.0, -4.1, -0.7], "RPBE": [8.0, 9.9, 11.2], "range": [19.8, 16.3, 13.9], "range_without_RPBE": [4.7, 3.8, 3.3]}}, "in_rev-vdW-DF2": {"bonded": "O to 1 Si; C to 1 Si", "bonds_to_the_slab_Å": {"O6–Si(s)": [1.67], "C9–Si(s)": [1.96]}, "own_bonds_Å": {"C1–C5": 1.49, "C5–O6": 1.39, "C5–C7": 1.35, "C7–C9": 1.5, "C9–C10": 1.52, "C9–O14": 1.45, "O14–Si15": 1.62, "Si15–Cl16": 2.04, "Si15–Cl17": 2.05, "Si15–Cl18": 2.04}, "bader_charge_e": -1.38, "bader_charges_e": {"C1": 0.04, "C5": 0.48, "O6": -1.36, "C7": -0.05, "C9": -0.09, "C10": 0.03, "O14": -1.37, "Si15": 2.97, "Cl16": -0.73, "Cl17": -0.74, "Cl18": -0.73}, "work_function_eV": {"clean": 5.07, "with_it": 4.93}, "largest_move_of_a_slab_atom_Å": 0.1, "wavenumbers_cm-1": "14 22 30 52 67 82 91 128 137 156 175 188 202 218 230 245 257 279 335 380 402 434 503 525 566 587 590 646 736 775 863 925 1004 1018 1024 1043 1076 1144 1161 1309 1353 1361 1410 1420 1421 1433 1602 2916 2941 2975 3010 3035 3037 3079", "poses_and_their_eV_above_it_on_the_structures_mesh": [["O to 1 Si; C to 1 Si", 0.0], ["O to 1 Si; C to 1 Si", 0.02]], "structure_Å": "C1 0.00 0.00 2.62; H2 -0.93 -0.37 3.07; H3 0.55 0.59 3.37; H4 -0.25 0.68 1.79; C5 0.86 -1.12 2.13; O6 2.05 -0.68 1.58; C7 0.51 -2.42 2.24; H8 -0.50 -2.58 2.61; C9 1.26 -3.68 1.88; C10 2.70 -3.73 2.38; H11 3.17 -4.68 2.08; H12 2.70 -3.66 3.48; H13 3.28 -2.90 1.97; O14 0.57 -4.85 2.39; Si15 -0.50 -5.18 3.56; Cl16 0.05 -4.36 5.35; Cl17 -2.38 -4.50 3.11; Cl18 -0.56 -7.21 3.70; Si(s) 2.29 -0.57 -0.07; Si(s) 1.10 -3.85 -0.07"}, "run_times": ["a search for a fragment's poses with the learned potential PET-MAD (114 atoms): 1,361 s on 16 vCPUs (Intel Xeon).", "relaxations with a learned potential, and not DFT (114 atoms): 43 s on one shared H100.", "rev-vdW-DF2 relaxation of a slab, 5 runs (96 to 114 atoms): 43 to 889 s each on 16 vCPUs (AMD EPYC, Intel Xeon).", "rev-vdW-DF2 single point on a slab, with a search for lower electronic states, 3 runs (96 to 114 atoms): 36 to 574 s each on 16 vCPUs (AMD EPYC, Intel Xeon).", "r²SCAN+rVV10 single point on a slab, with a search for lower electronic states, 2 runs (96 to 114 atoms): 139 to 228 s each on 16 vCPUs (AMD EPYC).", "optB88-vdW single point on a slab, with a search for lower electronic states, 2 runs (96 to 114 atoms): 39 to 165 s each on 16 vCPUs (AMD EPYC, Intel Xeon).", "RPBE single point on a slab, with a search for lower electronic states, 2 runs (96 to 114 atoms): 25 to 46 s each on 16 vCPUs (AMD EPYC).", "rev-vdW-DF2 force constants of an adsorbate by finite differences in the DFT code, 3 runs (114 atoms): 796 to 8,353 s each on 16 vCPUs (AMD EPYC, Intel Xeon)."]}